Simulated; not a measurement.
{"formula": "Bi2Sn2Te5", "space_group": "P-3m1", "property": "lattice thermal conductivity", "of": {"temperature_K": 600}, "method": {"name": "the phonons' Boltzmann equation with three-phonon, four-phonon and isotope scattering, and wave-like tunnelling between branches, on forces from r²SCAN+rVV10", "program": "The DFT code, phono3py 4.13 and FourPhonon 1.3, with our own scripts for the force constants", "known_error": "In our tests near 300 K, some in PBEsol, crystals that were too anharmonic for this method or had imaginary modes came out at 0.3 to 4 times the measured value."}, "notes": ["The crystal is taken as perfectly ordered, and any mixing of its elements on one kind of site, as in a solid solution, would usually lower the conductivity, and greatly if their masses differ widely.", "An element's sites are numbered in the order in which the structure lists them.", "Wavevectors q are in the reciprocal axes of the conventional cell.", "The vibrations are calculated without spin–orbit coupling, which can shift them with such heavy atoms.", "The remaining notes are on the crystal's structure and ground state.", "Without spin–orbit coupling, the gap in r²SCAN+rVV10 of a compound of Pb, Bi or Po can be far wider than the real one, as it is in PbTe and Bi₂Te₃.", "With spin–orbit coupling a gap in r²SCAN+rVV10 is usually too narrow, so it needn't be nearer the real one than the gap without."], "caution": "Some of these results are doubtful; see the notes after them.", "values": {"conductivity_W_per_m_K": null}, "structure": {"cell": {"a": 4.43, "c": 17.761}, "sites": [["Bi", "2c", 0, 0, 0.323], ["Sn", "2d", "1/3", "2/3", 0.1048], ["Te", "1a", 0, 0, 0], ["Te", "2d", "1/3", "2/3", 0.4179], ["Te", "2d", "1/3", "2/3", 0.7923]], "relaxed_in": "r²SCAN+rVV10", "starting_structure": "a calculated one from the Open Quantum Materials Database"}, "ground_state": {"method": "r²SCAN+rVV10", "program": "dft", "energy_above_hull_meV_per_atom": 3, "magnetic_order": "none"}, "notes_on_the_results": {"notes": ["The conductivity isn't settled, since in displacements as large as thermal motion's at 600 K the cubic forces are 32.8% of the harmonic ones, and we trust force constants of the lattice at rest only up to 30%. The fitted force constants give no imaginary phonon.", "Its phonons' widths are on average 8.3% of their frequencies, where we trust this perturbation theory only up to 8%. Without four-phonon scattering, whose calculated rates are unsure once they are so high, the mean width would be 4.7%. Much of the heat would pass by tunnelling between modes, which this method overestimates in a crystal of weakly bound layers, chains or molecules. The solution itself came to 0.64 W/(m K), as a mean over directions. That and the figures below may be far off, and count as no values. In our tests, crystals that were too anharmonic mostly came out at 0.4 to 0.9 times their measured conductivities, but CuI at 4 times. The force constants were fitted to the forces in 100 randomly displaced supercells, with Born charges found by perturbation theory with r²SCAN.", "By direction, the solution came to 0.75 W/(m K) in the plane of a and b, and 0.40 along c. The lowest isn't settled, since much of it is tunnelling between modes, which this method overestimates across weakly bound layers or chains.", "The heat capacity is 1.23 MJ/(m³ K). In displacements as large as classical thermal motion's, the cubic forces are 33% of the harmonic ones. The strongest bonds set that figure, which says little of a loosely held atom. Over all the modes, most of which carry little heat, the phonons' widths are on average 8.3% of their frequencies, and would be 4.7% without four-phonon scattering. Four-phonon collisions make 18% of the scattering of those that carry the heat.", "Half of the heat is carried by phonons below 29 cm⁻¹, and nine tenths below 87, in a spectrum that reaches 141. Half is carried by free paths of over 5.4 nm, in modes that hold 2.2% of the heat capacity. Half is carried by phonons that are faster than 1.2 km/s, and half by those that live longer than 4.0 ps. These medians follow whichever modes still carry the heat, so more scattering can raise them.", "By frequency, in steps of 20 cm⁻¹ from zero, the shares of the heat are 34, 33, 15, 4, 6 and 5%, with 2% above 120. By branch, counted from the lowest at each wavevector, the first 6 carry 26, 17, 16, 6, 8 and 5%, and the other 21 together 22%.", "These are the 8 modes with the largest shares of the heat on this mesh of 867 wavevectors, each with its number of equivalent wavevectors, its frequency, speed and lifetime, and their joint share: branch 3 at q = (1/17, 0, 0), ×6, 16 cm⁻¹, 3.0 km/s, 13 ps, 4.8%; branch 1 at q = (1/17, 0, 1/3), ×6, 11 cm⁻¹, 1.6 km/s, 37 ps, 4.1%; branch 2 at q = (1/17, 0, 0), ×6, 9 cm⁻¹, 2.1 km/s, 22 ps, 3.9%; branch 1 at q = (0, 1/17, 1/3), ×6, 10 cm⁻¹, 1.4 km/s, 30 ps, 2.6%; branch 1 at q = (1/17, 0, 0), ×6, 9 cm⁻¹, 1.8 km/s, 20 ps, 2.5%; branch 3 at q = (0, 0, 1/3), ×2, 16 cm⁻¹, 2.3 km/s, 20 ps, 2.1%; branch 2 at q = (1/17, 1/17, 1/3), ×12, 17 cm⁻¹, 1.9 km/s, 8.6 ps, 1.9%; branch 2 at q = (0, 1/17, 1/3), ×6, 10 cm⁻¹, 1.1 km/s, 30 ps, 1.6%. The modes nearest Γ also stand for the longer waves that the mesh misses, so their shares, and those of the lowest frequencies, depend on the mesh. The four-phonon rates are sampled at random, so the lifetime and share of a mode that is scattered mostly that way can be far off.", "It would be 19% higher without four-phonon scattering, the same with one isotope of each element, and 1% lower by relaxation times, which treat every collision as resisting the flow. Tunnelling between modes gives 39% of it, or 0.25 W/(m K), which is left out of the shares of the heat above. Our own correction for the longest sound waves, which phono3py's mesh samples poorly, gives 6% of the conductivity. In grains of 100 nm, whose walls scatter every phonon, it is 0.59 W/(m K), or 92% as much. That includes 0.25 W/(m K) of tunnelling, which was calculated again with the walls' scattering added to the modes' widths. Of the heat in those grains, tunnelling aside, half is carried below 32 cm⁻¹ and nine tenths below 90, and the lowest three branches carry 54%. Tunnelling isn't calculated again for the mean values without four-phonon scattering and with one isotope of each element, but is held at 0.25 W/(m K).", "By the fitted force constants, the lowest optical mode at Γ is 24 cm⁻¹, moving the atoms mostly perpendicular to c, with 64% of its kinetic energy on Bi and 31% on Te (22% on Te2); and the lowest mode of the waves that double the cell, at A, is 11 cm⁻¹, moving the atoms mostly perpendicular to c, with 39% of its kinetic energy on Te (16% on Te3 and 13% on Te2), 34% on Bi and 26% on Sn. Under 40 cm⁻¹ the fit can be off by tens of cm⁻¹, and can hide a weak instability. A mode can be low because its atoms are heavy, so these shares needn't show which atom is held most loosely.", "At 600 K its phonons are strongly damped. Heat then also shifts their frequencies, which is left out, and can change the value by a third or more.", "A separate calculation of its harmonic spectrum, by frozen waves, found no imaginary mode at its own wavevectors.", "The remaining notes are on the crystal's structure and ground state.", "Spin–orbit coupling takes the ground state's density of states at the Fermi level from 0.00 to 0.06 per eV per atom."]}, "run_times": {"this_property": ["Drawing of randomly displaced supercells: 1 s on 4 vCPUs (AMD EPYC).", "r²SCAN+rVV10 single point, 104 runs: from 22 s (27 atoms, 8 k-points) to 12 min (45 atoms, 24 k-points) on 4 vCPUs, summing to 3.7 h.", "r²SCAN DFPT permittivity and Born charges with their ground state (9 atoms, 225 k-points, 1,152-point k-mesh for the density and further k-points of its own for the field's response): 2.5 min on 16 vCPUs (Intel Xeon).", "phono3py and FourPhonon, phonon Boltzmann transport with three-phonon scattering and randomly sampled four-phonon processes, after a fit of force constants to given forces (9 atoms, 867 three-phonon q-points): 3.4 min on 16 vCPUs (AMD EPYC).", "Together these used 16 vCPU-hours."]}}